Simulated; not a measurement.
{"formula": "Sc3ZnGa", "space_group": "Cmcm", "property": "Bader charges", "method": {"name": "r²SCAN, with Bader's analysis of the density", "program": "our DFT code", "known_error": "In our tests on over 100 crystals, our DFT code's and VASP's mean charges of an element differed by 0.01 e in the median, and by about 0.3 e at most, in perchlorates, where our DFT code's match a calculation with all the electrons."}, "notes": ["Sites are numbered by element in the order of the structure's list, and are given only where an element's atoms differ by 0.05 e or more.", "A Bader charge is not an oxidation state: in a salt it's usually smaller, and in an alloy it also counts how the atoms share the space.", "Our own script averages the atoms' charges, and gives any maximum of the density on a bond between two like atoms of a non-metal or metalloid to those atoms.", "Electrons between the atoms, as in an electride, count as an atom's unless the density has a maximum there.", "The remaining notes are on the crystal's structure and ground state.", "r²SCAN can give a metal moments that are too large, or that the real one lacks, and can choose the wrong order."], "values": {"mean_charges_e": {"Sc": 1.17, "Zn": -1.42, "Ga": -1.83}, "charges_of_unlike_sites_e": {"Sc1": 1.06, "Sc2": 1.41, "Sc3": 1.02}, "mean_basin_volumes_Å3": {"Sc": 14.5, "Zn": 25.1, "Ga": 28.6}, "electrons_outside_the_atoms_per_formula_unit": 0.25}, "structure": {"cell": {"a": 4.757, "b": 17.533, "c": 4.757}, "sites": [["Sc", "4c", 0, 0.0622, 0.25], ["Sc", "4c", 0, 0.2504, 0.25], ["Sc", "4c", 0, 0.4386, 0.25], ["Zn", "4c", 0, 0.8474, 0.25], ["Ga", "4c", 0, 0.6547, 0.25]], "relaxed_in": "r²SCAN", "starting_structure": "a calculated one from the Alexandria database"}, "ground_state": {"method": "r²SCAN", "program": "our DFT code", "energy_above_hull_meV_per_atom": 48, "magnetic_order": "ferromagnetic"}, "notes_on_the_results": {"notes": ["The density has maxima away from the nuclei, whose 0.25 electrons per formula unit belong to no atom.", "The basins leave out 2% of the cell, where the density is under 0.001 electrons per bohr³ or belongs to no atom."]}, "run_times": {"this_property": ["Our DFT code, r²SCAN single point with Bader charges (10 atoms, 560 k-points, spin-polarised): 45 s on 16 vCPUs (AMD EPYC)."]}}